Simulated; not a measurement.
{"formula": "Mg2VNi3Bi3", "space_group": "Cc", "property": "Bader charges", "method": {"name": "r²SCAN, with Bader's analysis of the density", "program": "our DFT code", "known_error": "In our tests on over 100 crystals, our DFT code's and VASP's mean charges of an element differed by 0.01 e in the median, and by about 0.3 e at most, in perchlorates, where our DFT code's match a calculation with all the electrons."}, "notes": ["Sites are numbered by element in the order of the structure's list, and are given only where an element's atoms differ by 0.05 e or more.", "A Bader charge is not an oxidation state: in a salt it's usually smaller, and in an alloy it also counts how the atoms share the space.", "Our own script averages the atoms' charges, and gives any maximum of the density on a bond between two like atoms of a non-metal or metalloid to those atoms.", "The values leave out spin–orbit coupling.", "The remaining notes are on the crystal's structure and ground state.", "Without spin–orbit coupling, the gap in r²SCAN of a compound of Pb, Bi or Po can be far wider than the real one, as it is in PbTe and Bi₂Te₃.", "r²SCAN can choose the wrong magnetic order, or give one to a crystal that really has none."], "caution": "The crystal's structure or ground state is in some doubt; see the notes after the results.", "values": {"mean_charges_e": {"Mg": 1.59, "V": 1.04, "Ni": -0.84, "Bi": -0.56}, "charges_of_unlike_sites_e": {"Ni1": -0.88, "Ni2": -0.88, "Ni3": -0.77}, "mean_basin_volumes_Å3": {"Mg": 6.3, "V": 12.9, "Ni": 18.1, "Bi": 30.7}}, "structure": {"cell": {"a": 7.498, "b": 12.977, "c": 7.493, "beta": 109.42}, "sites": [["Mg", "4a", 0, 0.0832, 0], ["Mg", "4a", 0.0062, 0.2501, 0.5002], ["V", "4a", 0.0079, 0.4162, 0.0063], ["Ni", "4a", 0.3602, 0.4161, 0.1213], ["Ni", "4a", 0.3866, 0.2401, 0.6213], ["Ni", "4a", 0.3898, 0.0754, 0.1362], ["Bi", "4a", 0.2509, 0.0824, 0.7561], ["Bi", "4a", 0.2553, 0.4137, 0.7491], ["Bi", "4a", 0.2571, 0.2463, 0.2504]], "relaxed_in": "r²SCAN", "starting_structure": "a calculated one from the Open Quantum Materials Database"}, "ground_state": {"method": "r²SCAN", "program": "our DFT code", "energy_above_hull_meV_per_atom": 66, "magnetic_order": "antiferromagnetic"}, "notes_on_the_results": {"notes": ["The remaining notes are on the crystal's structure and ground state.", "The ground state's band edges weren't searched for again with spin–orbit coupling, so its gap with that may be too wide."]}, "run_times": {"this_property": ["Our DFT code, r²SCAN single point with Bader charges (36 atoms, 75 k-points, spin-polarised): 18 min on 16 vCPUs (Intel Xeon)."]}}